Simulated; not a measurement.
{"formula": "MgIrO4", "space_group": "Pnc2", "property": "band gap", "method": {"name": "HSE06, without phonons or spin–orbit coupling", "program": "dft", "known_error": "In our one test on a magnet of a 4d or 5d metal HSE06's gap was about 2 eV wider than the measured one, and in 44 magnetic insulators of 3d metals it missed by 0.7 eV on average."}, "notes": ["Whether the gap is direct is judged in the zone of the magnetic cell, which is twice as large as the crystal's primitive cell and folds its bands.", "HSE06 with spin–orbit coupling isn't set up here for magnets.", "Spin–orbit coupling, which is left out, may change this gap.", "An atomic sphere holds only a third to three quarters of a 4d or 5d ion's spin.", "The remaining notes are on the crystal's structure and ground state.", "Without a U, r²SCAN can turn an insulating oxide or halide with moments into a metal.", "The magnetic orders were compared without spin–orbit coupling, which is strong on Ir, and can change which is lowest.", "r²SCAN can give a metal moments that are too large, or that the real one lacks, and can choose the wrong order."], "caution": "Some of these results are doubtful; see the notes after them.", "structure": {"cell": {"a": 5.171, "b": 4.481, "c": 5.521}, "sites": [["Mg", "2a", 0, 0, 0], ["Ir", "2b", 0.5, 0, 0.2959], ["O", "4c", 0.1894, 0.2141, 0.2828], ["O", "4c", 0.3434, 0.745, 0.542]], "relaxed_in": "r²SCAN", "starting_structure": "a calculated one from the Alexandria database"}, "values": {"band_gap_eV": 0.64, "gap_type": "indirect", "least_direct_gap_eV": 0.9, "band_gap_with_spin_orbit_eV": null, "sizes_of_the_largest_moments_within_atomic_spheres_μB": {"Ir": 0.95, "O": 0.41}}, "ground_state": {"method": "r²SCAN", "program": "dft", "energy_above_hull_meV_per_atom": 53, "band_gap_eV": 0.0, "band_gap_with_spin_orbit_eV": 0.0, "magnetic_order": "antiferromagnetic"}, "notes_on_the_results": {"notes": ["HSE06 can hold up moments and open a false gap in a compound of a 4d or 5d metal that is really a metal, as many ruthenates and molybdates are.", "The structure was relaxed as a metal's, since r²SCAN leaves it no gap.", "The remaining notes are on the crystal's structure and ground state.", "A non-collinear magnetic order, of which none was calculated, is likely to be lower.", "In its magnetic order, a distortion shifts atoms by up to 0.01 Å, which is averaged out in the structure that is given.", "Spin–orbit coupling takes the ground state's density of states at the Fermi level from 0.10 to 0.15 per eV per atom."]}, "run_times": {"this_property": ["HSE06 single point with band energies, 2 runs (24 atoms, 54 k-points, spin-polarised): 2.1 min (bands at 5 k-points) and 2.6 min (bands at 7 k-points) on 16 vCPUs (AMD EPYC).", "PBEsol+U single point, 6 runs (24 atoms, 12 k-points, spin-polarised): 9 to 13 s each on 4 vCPUs (AMD EPYC), summing to 64 s.", "PBEsol+U search for the lowest filling of the orbitals (24 atoms, 12 k-points, spin-polarised, light settings): 14 s on 4 vCPUs (AMD EPYC).", "HSE06 single point with band energies (24 atoms, 54 k-points, bands at 7 k-points, spin-polarised): 8.9 min on 16 vCPUs (AMD EPYC).", "Together these used 3.7 vCPU-hours."]}}